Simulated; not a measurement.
{"material": "amorphous SiO₂/largely crystalline HfO₂ with an oxide layer of 75% Dy and 25% Gd", "family": "dipole layers between amorphous silica and largely crystalline hafnia", "design": {"dopant": "Gd", "codopant": "Dy", "share": 75}, "added_cations_1e14_per_cm2": {"Dy": 5.44, "Gd": 1.81}, "method": "Learned potentials made this structure. NEP89 quenched the two films, and PET-MAD relaxed them, and then, with every mass set to 25 u, melted the middle of the stack at 5000 K, held it at 3200 K for 4.5 ps, cooled it to 1400 K in 9 ps and then to 100 K, and relaxed it. r²SCAN in VASP at 420 eV (PAW, Γ point, dipole correction) then relaxed it for up to 12 steps, towards 0.12 eV/Å. Atoms tagged 0 stayed where the potentials put them, and those tagged 2 moved as one body. A threshold shift is the vacuum step of a blank, which is the same stack with a layer of HfO₂, less this stack's. The learned potential is poor for open 4f shells, so it melted Y in place of Dy, and only the DFT relaxation tells the two apart. There Dy is trivalent, with its 4f electrons held in the core, so their levels are left out of the gap. The learned potential is poor for open 4f shells, so it melted Y in place of Gd, and only the DFT relaxation tells the two apart. There Gd is trivalent, with its 4f electrons held in the core, so their levels are left out of the gap. Our DFT code has no PAW file of Eu, Gd or Yb with 4f in the core, so VASP calculated these cells. The undoped ones are our DFT code's.", "check_against_measurements": "This method missed its check: for six elements, differences between mean shifts were 0.32 V off, where 0.25 was allowed and predicting no change gives 0.44. That supports a large change's direction, and not its size. The other quantities are unchecked. Measured with Dy alone, in other stacks: about −0.25 V from a 1 nm cap, of which an unknown share reached the interface (Van Elshocht et al., Journal of Vacuum Science and Technology B 27, 209, 2009). Measured with Gd alone, in other stacks: about −0.35 V from a cap of unknown dose, though +0.11 V without the gate's silicon overlayer (Caraveo-Frescas et al., Applied Physics Letters, 2012).", "limits": "There is no silicon channel, gate metal or fixed charge, and the layer was put at the interface by hand. The potentials have no explicit long-range electrostatics. PET-MAD's energies favour large dipoles more than r²SCAN's do, so it probably exaggerates differences between layers. The slab's free faces can set its gap. The melt's height is fixed by an assumed volume for each oxide, which the added thickness mostly repeats.", "note": "This is one small glass. Its step scatters from glass to glass by 0.6 to 1.2 V, depending on the layer, so only the mean of many is a prediction. A state's shares are of its weight inside VASP's PAW spheres, and another division would give other shares.", "caution": "Some of these results are doubtful; see the notes after them.", "zero_of_the_shifts": "The blank only adds HfO₂ to HfO₂, which should shift nothing, yet its vacuum step lies 0.26 ± 0.05 V from that of the stack with no layer, for an unknown cause. So the zero of these shifts is unsure by about that much, and those from the blank were mostly more negative than the measured ones.", "threshold_shift_of_all_cells_V": {"mean": -0.451, "standard_error": 0.075, "cells": 128, "mean_from_the_stack_with_no_layer": -0.186}, "r2SCAN": {"vacuum_step_hafnia_less_silica_eV": -2.429, "slab_gap_eV": 1.52, "highest_filled_state_shares": {"O": 0.98, "Si": 0.02, "Hf": 0.0, "Dy": 0.0, "Gd": 0.0}, "lowest_empty_state_shares": {"O": 0.14, "Si": 0.0, "Hf": 0.86, "Dy": 0.0, "Gd": 0.0}, "threshold_shift_V": 0.806, "largest_force_left_eV_per_angstrom": 0.485, "dopants": {"Dy": {"effective_coordination_number": 4.93, "oxygen_bond_angstrom": 2.267, "share_of_its_oxygens_on_Si": 0.59, "share_of_its_oxygens_on_Hf": 0.63}, "Gd": {"effective_coordination_number": 6.5, "oxygen_bond_angstrom": 2.355, "share_of_its_oxygens_on_Si": 0.43, "share_of_its_oxygens_on_Hf": 0.64}}, "Si_O_Si_bridges": 39, "oxygens_on_one_Si": 18, "O_O_bonds": 0}, "structure_from_the_learned_potentials": {"cell_angstrom": [10.5, 10.5, 29.0], "elements": "O Si O Si O O O Si Si Si Si O O O O O O O Si O O O O O O O O Si Si O O O Si Si Si Si O O O O O Si O Si Si O O Si O O O Si Si Si O O Si O O O O O O O O O O Si Si O O Si O O O O Hf O Hf O Hf O O O O O O O Hf O O O O Hf O Hf Hf Hf Hf Hf O O O O O O O O Hf Hf O O O O O O O O Hf Hf O O Hf O Hf O O Hf O Hf O Hf O O Hf O Hf O Hf Hf O Hf O O O O O Dy Gd Dy Dy O O Dy O Dy O O O O O Gd O Dy", "tags": "11100011011101111000110011011101001011001111000111100000000100000100000112211211111112122112122122112222121111211122211212222222211211212212112211111111111111111111", "positions_angstrom": [[10.403, 2.799, 10.312], [4.194, 1.783, 12.12], [6.364, 2.762, 9.596], [8.991, 2.382, 6.297], [5.299, 9.043, 7.196], [9.316, 6.219, 5.211], [3.817, 0.52, 13.14], [9.408, 1.701, 10.918], [4.609, 7.704, 7.779], [1.729, 7.164, 14.947], [7.228, 1.666, 12.832], [1.849, 10.258, 10.154], [9.418, 9.768, 7.559], [10.173, 0.372, 11.586], [6.947, 5.655, 9.638], [8.277, 7.505, 12.917], [4.271, 5.178, 9.629], [3.86, 3.095, 8.085], [1.38, 1.75, 6.656], [6.755, 5.609, 5.204], [0.777, 8.481, 15.071], [4.877, 7.613, 9.38], [10.026, 8.776, 5.21], [5.055, 3.831, 5.945], [5.751, 7.649, 13.925], [8.48, 1.025, 9.834], [8.08, 2.36, 7.651], [5.48, 6.21, 10.033], [0.34, 4.383, 10.338], [0.872, 8.812, 12.259], [10.437, 7.407, 7.409], [8.5, 2.383, 12.082], [5.292, 5.45, 5.877], [2.692, 6.386, 6.228], [2.711, 0.922, 9.402], [8.342, 5.941, 8.837], [5.712, 6.747, 11.598], [9.659, 5.338, 9.628], [0.071, 2.704, 6.57], [8.96, 0.892, 5.593], [1.796, 4.37, 9.584], [0.591, 9.631, 10.91], [0.369, 4.831, 11.894], [9.474, 3.902, 16.514], [9.948, 10.167, 6.061], [8.339, 5.241, 7.396], [8.464, 3.611, 5.378], [7.294, 1.708, 8.911], [0.236, 3.006, 16.073], [7.793, 0.242, 13.45], [5.84, 1.56, 12.007], [4.161, 2.634, 6.563], [5.199, 0.071, 7.711], [8.218, 5.172, 5.777], [0.951, 0.298, 6.058], [2.693, 2.35, 5.891], [10.4, 7.28, 5.778], [2.547, 5.174, 7.321], [3.906, 0.121, 8.69], [10.266, 8.734, 9.838], [8.208, 7.57, 8.678], [5.4, 6.366, 7.244], [3.919, 6.022, 5.194], [6.625, 0.3, 8.419], [1.715, 1.569, 8.22], [3.384, 1.721, 10.672], [4.995, 1.237, 6.585], [9.597, 8.398, 8.409], [3.162, 4.442, 8.649], [3.12, 7.67, 7.122], [1.366, 6.71, 5.377], [6.736, 6.803, 12.923], [7.049, 2.52, 14.189], [1.74, 9.698, 23.802], [1.741, 6.2, 23.806], [8.013, 2.894, 19.636], [3.775, 4.225, 19.455], [1.738, 2.698, 23.802], [6.265, 9.675, 18.157], [0.095, 6.208, 20.082], [3.742, 0.713, 19.783], [2.894, 6.186, 19.545], [2.716, 2.318, 19.227], [5.502, 4.452, 18.333], [0.074, 0.951, 17.999], [4.145, 4.45, 21.792], [2.561, 7.028, 16.392], [9.394, 4.456, 21.791], [2.891, 7.949, 23.378], [5.324, 9.619, 20.127], [9.991, 9.727, 20.127], [9.398, 7.948, 21.793], [2.704, 9.53, 19.591], [2.887, 0.949, 23.375], [6.666, 0.951, 21.989], [4.669, 7.202, 15.698], [0.305, 9.698, 22.272], [5.556, 6.2, 22.277], [3.88, 7.928, 19.764], [9.377, 7.865, 19.616], [9.391, 0.955, 21.79], [1.42, 4.45, 21.988], [9.431, 9.702, 23.74], [9.429, 2.703, 23.742], [5.368, 6.407, 20.171], [9.433, 6.2, 23.748], [4.905, 0.786, 18.162], [8.857, 4.806, 15.346], [0.55, 9.766, 16.806], [9.331, 4.388, 19.746], [6.67, 4.452, 21.986], [2.244, 0.355, 16.765], [0.047, 2.734, 20.146], [4.945, 7.927, 17.95], [4.141, 0.95, 21.792], [6.992, 6.2, 23.805], [4.182, 9.701, 23.75], [6.436, 6.381, 16.476], [6.373, 2.477, 18.375], [8.136, 0.951, 23.374], [4.492, 5.259, 15.145], [4.182, 6.198, 23.746], [8.141, 7.949, 23.376], [1.425, 7.95, 21.986], [2.887, 4.448, 23.376], [6.989, 2.702, 23.803], [6.672, 7.949, 21.988], [5.552, 2.701, 22.276], [6.991, 9.699, 23.803], [9.373, 1.124, 19.595], [2.937, 7.078, 13.86], [5.553, 9.699, 22.277], [6.318, 10.048, 16.237], [9.612, 10.327, 15.572], [0.302, 2.7, 22.273], [7.635, 0.674, 18.47], [8.139, 4.451, 23.376], [1.416, 0.949, 21.986], [1.751, 2.365, 17.267], [0.304, 6.201, 22.276], [5.159, 2.608, 20.092], [6.456, 6.38, 18.48], [4.147, 7.956, 21.795], [4.179, 2.7, 23.744], [4.01, 9.1, 15.15], [10.033, 4.737, 17.826], [0.867, 5.807, 14.69], [9.564, 9.362, 13.506], [4.232, 0.739, 15.68], [9.454, 5.501, 13.363], [3.952, 8.829, 13.048], [2.463, 4.275, 17.866], [7.141, 5.309, 13.373], [1.328, 6.128, 18.026], [7.617, 8.25, 18.662], [2.802, 4.293, 14.28], [8.167, 3.033, 16.982], [0.088, 8.119, 17.976], [2.946, 2.614, 15.703], [5.827, 2.343, 16.439], [8.109, 5.965, 19.494], [6.509, 4.326, 15.339], [3.813, 3.166, 12.844], [7.778, 1.056, 15.715]]}, "structure_after_r2SCAN": {"cell_angstrom": [10.5, 10.5, 29.0], "elements": "O Si O Si O O O Si Si Si Si O O O O O O O Si O O O O O O O O Si Si O O O Si Si Si Si O O O O O Si O Si Si O O Si O O O Si Si Si O O Si O O O O O O O O O O Si Si O O Si O O O O Hf O Hf O Hf O O O O O O O Hf O O O O Hf O Hf Hf Hf Hf Hf O O O O O O O O Hf Hf O O O O O O O O Hf Hf O O Hf O Hf O O Hf O Hf O Hf O O Hf O Hf O Hf Hf O Hf O O O O O Dy Gd Dy Dy O O Dy O Dy O O O O O Gd O Dy", "tags": "11100011011101111000110011011101001011001111000111100000000100000100000112211211111112122112122122112222121111211122211212222222211211212212112211111111111111111111", "positions_angstrom": [[10.33, 2.744, 10.226], [4.077, 1.504, 12.03], [6.593, 2.752, 9.773], [8.991, 2.382, 6.297], [5.299, 9.043, 7.196], [9.316, 6.219, 5.211], [3.517, 0.157, 12.823], [9.389, 1.614, 10.87], [4.609, 7.704, 7.779], [1.023, 6.682, 14.655], [7.062, 1.379, 12.568], [1.843, 10.16, 10.048], [9.418, 9.768, 7.559], [10.223, 0.348, 11.56], [6.939, 5.688, 9.648], [7.836, 7.059, 12.93], [4.251, 5.153, 9.607], [3.86, 3.095, 8.085], [1.38, 1.75, 6.656], [6.755, 5.609, 5.204], [0.11, 8.012, 14.739], [4.83, 7.609, 9.357], [10.026, 8.776, 5.21], [5.055, 3.831, 5.945], [5.131, 7.241, 13.803], [8.536, 0.875, 9.772], [8.08, 2.36, 7.651], [5.44, 6.194, 9.958], [0.307, 4.31, 10.326], [0.957, 8.731, 12.154], [10.437, 7.407, 7.409], [8.405, 2.246, 12.038], [5.292, 5.45, 5.877], [2.692, 6.386, 6.228], [2.675, 0.882, 9.363], [8.342, 5.941, 8.837], [5.42, 6.703, 11.494], [9.638, 5.342, 9.694], [0.071, 2.704, 6.57], [8.96, 0.892, 5.593], [1.783, 4.364, 9.606], [0.593, 9.618, 10.87], [0.319, 4.546, 11.955], [8.488, 3.26, 16.098], [9.948, 10.167, 6.061], [8.339, 5.241, 7.396], [8.464, 3.611, 5.378], [7.337, 1.688, 8.936], [-0.986, 2.156, 15.525], [7.576, -0.097, 13.044], [5.665, 1.203, 11.768], [4.161, 2.634, 6.563], [5.199, 0.071, 7.711], [8.218, 5.172, 5.777], [0.951, 0.298, 6.058], [2.693, 2.35, 5.891], [10.4, 7.28, 5.778], [2.547, 5.174, 7.321], [3.906, 0.121, 8.69], [10.213, 8.696, 9.867], [8.208, 7.57, 8.678], [5.4, 6.366, 7.244], [3.919, 6.022, 5.194], [6.625, 0.3, 8.419], [1.715, 1.569, 8.22], [3.209, 1.744, 10.646], [4.995, 1.237, 6.585], [9.597, 8.398, 8.409], [3.162, 4.442, 8.649], [3.12, 7.67, 7.122], [1.366, 6.71, 5.377], [6.252, 6.504, 12.883], [6.771, 2.096, 13.974], [0.567, 9.062, 23.252], [0.568, 5.564, 23.256], [6.946, 2.237, 19.241], [2.757, 3.662, 18.913], [0.566, 2.061, 23.253], [5.297, 9.115, 17.656], [-0.978, 5.542, 19.582], [2.671, 0.145, 19.178], [1.823, 5.6, 18.995], [1.668, 1.768, 18.677], [4.51, 3.851, 17.862], [-0.91, 0.33, 17.574], [2.972, 3.814, 21.243], [1.77, 6.651, 16.131], [8.222, 3.82, 21.242], [1.718, 7.312, 22.828], [4.192, 9.016, 19.607], [8.979, 9.084, 19.628], [8.226, 7.312, 21.243], [1.653, 8.933, 18.855], [1.715, 0.312, 22.825], [5.493, 0.314, 21.439], [3.843, 6.742, 15.325], [-0.868, 9.062, 21.723], [4.383, 5.564, 21.727], [2.817, 7.34, 19.186], [8.37, 7.216, 19.084], [8.219, 0.318, 21.24], [0.247, 3.814, 21.438], [8.259, 9.066, 23.191], [8.257, 2.066, 23.193], [4.261, 5.766, 19.644], [8.26, 5.564, 23.198], [3.97, 0.229, 17.665], [8.037, 4.412, 15.102], [-0.234, 9.182, 16.538], [8.296, 3.71, 19.212], [5.497, 3.815, 21.437], [1.327, -0.058, 16.335], [-1.02, 2.081, 19.658], [4.024, 7.365, 17.461], [2.969, 0.313, 21.243], [5.82, 5.563, 23.256], [3.01, 9.065, 23.2], [5.552, 5.78, 16.065], [5.373, 1.929, 17.897], [6.964, 0.314, 22.824], [3.527, 4.812, 14.846], [3.01, 5.561, 23.196], [6.969, 7.313, 22.827], [0.252, 7.313, 21.437], [1.715, 3.811, 22.827], [5.816, 2.066, 23.254], [5.5, 7.312, 21.439], [4.379, 2.065, 21.726], [5.818, 9.062, 23.253], [8.337, 0.478, 19.108], [2.201, 6.562, 13.539], [4.38, 9.062, 21.728], [5.519, 9.491, 15.781], [8.829, 9.615, 15.277], [-0.87, 2.064, 21.724], [6.68, 0.092, 17.94], [6.967, 3.814, 22.826], [0.244, 0.313, 21.436], [0.713, 1.88, 16.671], [-0.868, 5.565, 21.727], [4.072, 1.996, 19.581], [5.455, 5.79, 18.006], [2.974, 7.319, 21.246], [3.006, 2.063, 23.195], [3.124, 8.65, 14.757], [9.313, 3.844, 17.412], [0.121, 5.318, 14.61], [9.125, 8.917, 13.227], [3.342, 0.338, 15.197], [8.783, 4.847, 13.158], [3.202, 8.438, 12.689], [1.581, 3.706, 17.267], [6.504, 4.923, 13.081], [0.333, 5.5, 17.415], [6.573, 7.672, 18.304], [2.055, 3.866, 13.671], [7.139, 2.586, 16.699], [-0.884, 7.469, 17.517], [1.805, 2.157, 15.052], [4.924, 1.791, 15.93], [7.168, 5.301, 18.79], [5.509, 3.761, 14.821], [3.901, 2.813, 12.982], [7.107, 0.461, 15.432]]}, "notes_on_the_results": {"known_limit": "Where our DFT code holds a lanthanide's 4f shell in the core, it uses pslibrary's PAW files with an added f projector. That projector was set by agreement with VASP, so a repeat in VASP isn't wholly independent. "}, "run_times": ["melt and quench of 2 cells with the learned potential PET-MAD, 64 runs (164 atoms): 3,601 to 6,739 s each on 4 vCPUs (AMD EPYC).", "r²SCAN relaxation in VASP, 128 runs (164 atoms): 1,107 to 6,938 s each on 16 vCPUs (AMD EPYC, Intel Xeon).", "HSE06 single point in VASP, 4 runs (164 atoms): 1,391 to 2,169 s each on 16 vCPUs (AMD EPYC, Intel Xeon)."]}